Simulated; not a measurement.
{"formula": "CsVSe3", "space_group": "C222_1", "property": "plasma frequency and Fermi velocity", "method": {"name": "r²SCAN+rVV10", "program": "The DFT code and BoltzTraP2 26.3.1", "known_error": "In our tests on 28 metals, its plasma frequencies missed the measured ones by 13% in the median and were mostly too high, most of all in the magnets Fe and FeSn, at 1.7 and 2.6 times the measured."}, "notes": ["BoltzTraP2 interpolated the bands from 891 irreducible k-points. The sums over the Fermi surface are at 300 K, without spin–orbit coupling. The plasma frequency is Drude's, unscreened. All electrons are taken to have one mean free path λ, which isn't calculated. Correlations that make electrons heavier are left out."], "caution": "Some of these results are doubtful; see the notes after them.", "structure": {"cell": {"a": 7.445, "b": 13.041, "c": 5.745}, "sites": [["Cs", "4b", 0, 0.1755, 0.25], ["V", "4a", 0.5541, 0, 0], ["Se", "4b", 0, 0.6498, 0.25], ["Se", "8c", 0.2371, 0.426, 0.2732]], "relaxed_in": "r²SCAN+rVV10", "starting_structure": "a calculated one from the Open Quantum Materials Database"}, "values": {"plasma_frequency_eV": 1.48, "rms_fermi_velocity_1e5_m_per_s": 3.09, "resistivity_times_mean_free_path_1e-16_ohm_m2": 75.3, "lowest_plasma_frequency_eV": 0.62, "highest_plasma_frequency_eV": 2.35, "resistivity_times_mean_free_path_along_best_axis_1e-16_ohm_m2": 32.3, "resistivity_times_mean_free_path_along_worst_axis_1e-16_ohm_m2": 310}, "ground_state": {"method": "r²SCAN+rVV10", "program": "dft", "energy_above_hull_meV_per_atom": 13, "magnetic_order": "none"}, "notes_on_the_results": {"notes": ["The plasma frequency is 2.35 eV along c, 0.79 along a and 0.62 along b, with a root mean square of 1.48. On their own k-mesh, these sums have 0.24 states per eV and atom at the Fermi level.", "The resistivity times λ is 32.3 × 10⁻¹⁶ Ω m² along c, 178 along a and 310 along b, with a harmonic mean of 75.3.", "In this method it has few carriers, whose number rests on a slight overlap of the bands, so these figures are only rough."]}, "run_times": {"this_property": ["r²SCAN+rVV10 single point with band energies, 7 runs (10 atoms, 160 k-points): from 20 s (bands at 56 k-points) to 1.9 min (bands at 320 k-points) on 16 vCPUs, summing to 6.1 min.", "BoltzTraP2, band interpolation and Boltzmann transport, 4 runs (10 atoms, 3 bands): from 3 s (137 irreducible k-points) to 6 s (891 irreducible k-points) on 4 vCPUs (AMD EPYC), summing to 16 s.", "Together these used 98 vCPU-minutes."]}}